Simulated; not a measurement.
{"formula": "Na2MoO2F4·H2O", "space_group": "P2_12_12_1", "property": "effective masses", "method": {"name": "r²SCAN+rVV10 without spin–orbit coupling or phonons, as the bare bands' conductivity masses, averaged over each edge's carriers at 300 K", "program": "The DFT code and BoltzTraP2 26.3.1"}, "notes": ["The layers lie in the ab plane.", "A carrier's mass is the harmonic mean over directions.", "The distance to the next band is the least at one k-point, among the states within 0.1 eV of the edge.", "A density-of-states mass gives the effective density of states at 300 K, and can lie under the conductivity mass where a band isn't parabolic.", "Values are capped at 50 mₑ. A heavier mass is only rough, and the interpolation's noise can make it far too light.", "Coordinates of k are in the reciprocal axes of the conventional cell.", "The remaining notes are on the crystal's structure and ground state.", "In a wide-gap oxide of Ti, V, Nb, Ta, Mo or W, the gap in r²SCAN+rVV10 is typically 0 to 15% below the measured edge of absorption, by our tests."], "caution": "Some of these results are doubtful; see the notes after them.", "values": {"electron_mass_mₑ": "over 50", "electron_masses_by_direction_mₑ": {"along a": 48, "along b": "over 50", "along c": "over 50"}, "electron_mass_within_layers_mₑ": "over 50", "electron_density_of_states_mass_mₑ": 25, "effective_density_of_conduction_states_at_300_K_per_cm3": 3.1e+21, "conduction_bottom_at": "zone-boundary point k = (0.5, 0, 0)", "distance_to_the_next_conduction_band_eV": 0.0, "hole_mass_mₑ": 19, "hole_masses_by_direction_mₑ": {"along b": 13, "along a": 19, "along c": 39}, "hole_mass_within_layers_mₑ": 15, "hole_density_of_states_mass_mₑ": 14, "effective_density_of_valence_states_at_300_K_per_cm3": 1.3e+21, "valence_top_at": "Γ", "distance_to_the_next_valence_band_eV": 0.0}, "structure": {"cell": {"a": 5.312, "b": 5.703, "c": 18.575}, "sites": [["Na", "4a", 0.2346, 0.1731, 0.2495], ["Na", "4a", 0.2393, 0.7375, 0.3625], ["Mo", "4a", 0.2324, 0.2635, 0.6326], ["O", "4a", 0.0473, 0.9095, 0.875], ["O", "4a", 0.1398, 0.7174, 0.0491], ["O", "4a", 0.0982, 0.6754, 0.4781], ["H", "4a", 0.0688, 0.2365, 0.0106], ["H", "4a", 0.0842, 0.5083, 0.4867], ["F", "4a", 0.031, 0.4208, 0.3246], ["F", "4a", 0.0813, 0.4745, 0.1744], ["F", "4a", 0.1038, 0.9497, 0.6267], ["F", "4a", 0.1396, 0.2113, 0.7434]], "relaxed_in": "r²SCAN+rVV10", "starting_structure": "a measured one from the Crystallography Open Database"}, "ground_state": {"method": "r²SCAN+rVV10", "program": "dft", "energy_above_hull_meV_per_atom": 2, "magnetic_order": "none"}, "notes_on_the_results": {"notes": ["Electrons, whose edge lies at the zone-boundary point k = (0.5, 0, 0): 47.6 mₑ along a, 87 along b and 2000 along c, with a harmonic mean of 91. Within the layers the mass runs from 47.6 mₑ along a to 87 along b, with a harmonic mean of 62, or 48.8 with the heavier counted as 50. Their density-of-states mass, with all bands and valleys, is 24.6 mₑ. Two bands meet at the edge, to within 5 meV.", "The remaining notes are on the crystal's structure and ground state.", "Its volume ends 6% smaller than in the measured structure from which it began. The calculation leaves out thermal and zero-point expansion."], "on_the_method": {"known_error": "We have no test on bands as narrow as its electrons' and holes', whose masses depend strongly on the functional, and whose real carriers often hop as small polarons."}}, "run_times": {"this_property": ["r²SCAN+rVV10 single point with band energies, 5 runs (48 atoms, 18 k-points): from 13 s (bands at 1 k-point) to 3.9 min (bands at 320 k-points) on 16 vCPUs (AMD EPYC), summing to 9.1 min.", "BoltzTraP2, band interpolation and Boltzmann transport (48 atoms, 16 bands, 68 irreducible k-points): 5 s on 4 vCPUs (Intel Xeon).", "Together these used 2.4 vCPU-hours."]}}